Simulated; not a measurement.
{"formula": "GaSnTaO6", "space_group": "P-31c", "property": "band gap under pressure", "method": {"name": "r²SCAN, from cells of slightly less and more volume with the shape and atoms relaxed, at 0 K", "program": "dft", "known_error": "In our tests of r²SCAN on nine mostly stiff crystals without moments, the gap's dE/d ln V was on average 1.0 eV from the measured one and its dE/dP 7 meV per GPa, though a soft crystal's error per GPa can be many times that."}, "notes": ["The slopes leave out spin–orbit coupling, which can change them.", "The remaining notes are on the crystal's structure and ground state.", "In a wide-gap oxide of Ti, V, Nb, Ta, Mo or W, the gap in r²SCAN is typically 0 to 15% below the measured edge of absorption, by our tests."], "caution": "Some of these results are doubtful; see the notes after them.", "structure": {"cell": {"a": 5.062, "c": 8.985}, "sites": [["Ga", "2c", "1/3", "2/3", 0.25], ["Sn", "2b", 0, 0, 0], ["Ta", "2d", "2/3", "1/3", 0.25], ["O", "12i", 0.0005, 0.3407, 0.6309]], "relaxed_in": "r²SCAN", "starting_structure": "a calculated one from the Alexandria database"}, "values": {"gap_slope_with_pressure_meV_per_GPa": 24.4, "gap_slope_with_log_volume_eV": -5.24, "least_direct_gap_slope_with_log_volume_eV": null, "hydrostatic_bulk_modulus_GPa": 214}, "ground_state": {"method": "r²SCAN", "program": "dft", "energy_above_hull_meV_per_atom": 83, "band_gap_eV": 3.48, "band_gap_with_spin_orbit_eV": 3.48, "magnetic_order": "none"}, "notes_on_the_results": {"notes": ["With 2% less and more volume (steps of 0.02 in ln V), and the shape and atoms relaxed, the pressure changes by +4.48 and −4.09 GPa, which is a bulk modulus of 214 GPa. Each 1% of volume changes a by 0.27% and c by 0.47%.", "The r²SCAN gap changes by +100 meV when squeezed and by −110 meV when stretched, so dE/d ln V is −5.24 eV and dE/dP is 24.4 meV per GPa.", "The least direct gap changes by +149 meV when squeezed and by −233 meV when stretched. Those make no single slope. The squeezed side alone gives a dE/d ln V of −7.44 eV and the stretched side −11.63, and neither counts as a result."]}, "run_times": {"this_property": ["r²SCAN relaxation in a fixed cell, 5 runs (18 atoms, 320 k-points): from 7 s (2 steps) to 14 s (4 steps) on 16 vCPUs (AMD EPYC), summing to 53 s.", "r²SCAN single point with band energies, 3 runs (18 atoms, 48 k-points): from 12 s (bands at 26 k-points) to 13 s (bands at 27 k-points) on 4 vCPUs (Intel Xeon), summing to 38 s.", "Together these used 17 vCPU-minutes."]}}